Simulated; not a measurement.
{"formula": "Y5Pb3", "space_group": "P6_3/mcm", "property": "orbital make-up of the electronic states", "method": {"name": "r²SCAN, with Löwdin's projections of the states", "program": "our DFT code", "known_error": "In our tests on 61 crystals, our DFT code and VASP agreed within 0.05 eV on a centre and 1 point on a share nine times in ten, but another choice of orbitals often changes a share by 10 to 60% of itself, and typically moves a centre by 0.1 eV, or by 0.3 for an early metal's d and 0.7 for a metal's p."}, "notes": ["Our DFT code projects the states on free atoms' orbitals, made orthogonal by Löwdin's method, and our own script averages over energy, so counts and shares are approximate.", "A shell's centre is the mean energy of the middle 80% of its filled states, over all its element's atoms, and its marks are the means around their 10% and 90% points. Its count includes its share of the bonds, so a formally empty shell has one too.", "Energies are from the Fermi level, and states are counted down to −17 eV. A shell may have gaps between its marks, so its centre is a mean and needn't be a level. Weight in a distant band can pull a mark far out, and the centre too.", "Densities of states are of both spins, and are converged to about 5%, except beside narrow peaks and in dips. Those at the Fermi level are averaged over about 0.1 eV, so beside a steep edge they take in its tail.", "The rest of the states lies in shells that aren't named, such as most elements' outer s, or in no orbital, as between the atoms. Most metals' empty p shells aren't projected on, so their neighbours' counts and shares take in part of that weight.", "The d shell of Y is wide enough to take in part of the neighbours' states, so its weight in the filled states and at the Fermi level can be too high.", "These states are calculated without spin–orbit coupling, which would split Pb 6p."], "caution": "The crystal's structure or ground state is in some doubt; see the notes after the results.", "values": {"filled_shells": {"Y 4d": {"electrons_per_atom": 2.0, "centre_eV": -1.64, "lower_mark_eV": -5.8, "upper_mark_eV": -0.3}, "Pb 6s": {"electrons_per_atom": 1.5, "centre_eV": -8.95, "lower_mark_eV": -9.6, "upper_mark_eV": -7.5}, "Pb 6p": {"electrons_per_atom": 3.2, "centre_eV": -2.18, "lower_mark_eV": -3.6, "upper_mark_eV": -1.0}}, "states_at_the_fermi_level_per_eV_per_atom": 0.5, "mean_states_per_eV_per_atom_in_ranges_from_the_fermi_level": {"−1.5 to 0 eV": 0.67, "−0.3 to 0 eV": 0.4, "0 to 0.3 eV": 0.64, "0 to 1.5 eV": 0.87}, "shares_at_the_fermi_level_percent": {"Y 4d": 89, "Pb 6p": 5, "the rest": 6}, "states_at_the_fermi_level_per_eV_per_atom_of_its_element": {"Y 4d": 0.71, "Pb 6s": 0.005, "Pb 6p": 0.066}}, "structure": {"cell": {"a": 9.032, "c": 6.662}, "sites": [["Y", "4d", "1/3", "2/3", 0], ["Y", "6g", 0.239, 0, 0.25], ["Pb", "6g", 0.6066, 0, 0.25]], "relaxed_in": "r²SCAN", "starting_structure": "a calculated one from the Materials Project"}, "ground_state": {"method": "r²SCAN", "program": "our DFT code", "energy_above_hull_meV_per_atom": 0, "magnetic_order": "ferromagnetic", "kind_of_order_is_decided_in_this_method": false}, "notes_on_the_results": {"notes": ["Within 1.5 eV of the Fermi level the density of states, per eV and atom and averaged over about 0.1 eV, is highest (1.32) at −1.10 eV. It stays above half of that from −1.33 to −0.88 eV. Within 1.5 eV of the Fermi level it is lowest (0.32) at −0.75 eV.", "The remaining notes are on the crystal's structure and ground state.", "The magnetic order is undecided, since the lowest states are too close to rank with confidence. DFT often gives a metal weak moments that the real one lacks, so this one's may not be real."]}, "run_times": {"this_property": ["Our DFT code, r²SCAN single point with density of states (16 atoms, 150 k-points, 810-point k-mesh for the density of states, spin-polarised): 91 s on 16 vCPUs (AMD EPYC)."]}}